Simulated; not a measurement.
{"formula": "ScPd2Ga", "space_group": "Fm-3m", "property": "relaxed structure and formation energy", "method": {"name": "r²SCAN", "program": "dft", "known_error": "On alloys and other crystals with few anions or none in our tests, it missed measured formation enthalpies by 0.05 eV per atom and volumes by 1.5% on average."}, "notes": ["A learned potential took the relaxation's first steps, and DFT finished it. No distortion of lower symmetry was looked for, except any that an order of spins or orbitals brings, so the crystal may be unstable against one.", "The hull is built from a list of measured and predicted phases of these elements, in the same method. Most of those were relaxed by a learned potential and then loosely by DFT, which in a few left the potential's cell as it was.", "In our tests the cohesive energies of 22 transition metals missed by 0.4 eV per atom on average, and a compound carries its elements' errors in proportion.", "The states at the Fermi level are averaged over about 0.1 eV."], "caution": "Some of these results are doubtful; see the notes after them.", "structure": {"cell": {"a": 6.336}, "sites": [["Sc", "4a", 0, 0, 0], ["Pd", "8c", 0.25, 0.25, 0.25], ["Ga", "4b", 0.5, 0.5, 0.5]], "relaxed_in": "r²SCAN", "before_relaxation": {"source": "a measured one from the Crystallography Open Database", "space_group": "Fm-3m", "cell": {"a": 6.346}, "sites": [["Sc", "4a", 0, 0, 0], ["Pd", "8c", 0.25, 0.25, 0.25], ["Ga", "4b", 0.5, 0.5, 0.5]]}}, "values": {"formation_energy_eV_per_atom": -0.882, "energy_above_hull_meV_per_atom": 0, "cohesive_energy_eV_per_atom": 4.65, "band_gap_eV": 0.0, "states_at_fermi_level_per_eV_per_atom": 0.47, "unenhanced_sommerfeld_coefficient_mJ_per_K2_per_mol_of_atoms": 1.1, "density_g_per_cm3": 8.55, "volume_Å3_per_atom": 15.9, "magnetic_order": "none", "dimensions_of_bonding": 3, "is_polar": false, "nearest_neighbours_Å": {"Pd–Ga": 2.74, "Sc–Pd": 2.74}, "neighbours": {"Sc": "8 Pd at 2.74 Å and 6 Ga at 3.17 Å", "Pd": "4 Ga at 2.74 Å, 4 Sc at 2.74 Å and 6 Pd at 3.17 Å", "Ga": "8 Pd at 2.74 Å and 6 Sc at 3.17 Å"}, "lowest_mixture_of_other_formulas": [{"formula": "Sc2Pd5Ga", "space_group": "Pbam", "share_of_atoms": 0.4, "formation_energy_eV_per_atom": -0.89, "structure_is_from": "Alexandria"}, {"formula": "ScPd3Ga2", "space_group": "P6_3/mmc", "share_of_atoms": 0.3, "formation_energy_eV_per_atom": -0.824, "structure_is_by_analogy": true}, {"formula": "ScPdGa", "space_group": "Pnma", "share_of_atoms": 0.3, "formation_energy_eV_per_atom": -0.892, "structure_is_from": "the Materials Project"}], "energy_above_that_mixture_meV_per_atom": -12}, "measured": ["Measured at an unlisted temperature: a = 6.346 Å (Dwight and Kimball, Journal of the Less-Common Metals 127, 179, 1987; COD 1523491). The relaxed volume is 0.5% smaller.", "Measured: volume 15.97 Å³/atom (diffraction)."], "notes_on_the_results": {"notes": ["The formation energy is relative to hcp Sc (ferromagnetic in r²SCAN, unlike the real metal; the moments lower it by about 40 meV per atom), fcc Pd (ferromagnetic in r²SCAN, unlike the real metal; the moments lower it by about 10 meV per atom) and α-Ga.", "Learned potentials relaxed some other structures of this formula and put them higher, and DFT didn't calculate them, so one may still be lower. The nearest is in space group Pnma, and is estimated to lie about 40 meV per atom higher.", "The relaxed crystal is itself among the listed phases, one from the Materials Project, and the Materials Project or the COD lists a sample in its space group.", "No lower state came from starting with parallel or opposed spins."]}, "run_times": {"relaxation_and_ground_state": ["r²SCAN single point, 7 runs: from 2 s (4 atoms, 8×8×8 k-mesh, spin-polarised, light settings) to 13 s (8 atoms, 256 k-points, spin-polarised, light settings) on 4 vCPUs (AMD EPYC), summing to 49 s.", "r²SCAN relaxation, 2 runs (4 atoms, 4 steps): 12 s (9×9×9 k-mesh) and 12 s (15×15×15 k-mesh) on 4 vCPUs.", "r²SCAN single point with band energies (4 atoms, 9×9×9 k-mesh, bands at 132 k-points): 3 s on 4 vCPUs (AMD EPYC).", "Together these used 5.1 vCPU-minutes."]}}